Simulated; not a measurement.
{"formula": "LaScZn10", "space_group": "Pmmm", "property": "optical response and colour of a metal", "method": {"name": "r²SCAN", "program": "dft", "known_error": "In our tests on 21 metals, its reflectance near 633 nm missed the measured one by 4 percentage points in the median, but by 19 to 28 in copper, TiN and AuAl₂, and in an earlier test by 38 in VN."}, "notes": ["The spectrum is that of independent particles, without local fields or spin–orbit coupling. The free electrons' damping isn't calculated, but taken as 0.1 eV. The transitions between bands are smeared by 0.1 eV, and their lifetimes, which would smooth peaks and dips, are left out.", "A reflectance is a flat surface's at normal incidence, and the colour is that of its mirror reflection in daylight. They and ε are means over polarisations. The film is free-standing and has that mean ε, and the sunlight is AM1.5G. The sphere is far smaller than the wavelength, and a value for a range is a mean over photon energy. The dip is the lowest clear local minimum from 390 to 750 nm, and its place is only rough.", "r²SCAN misplaces the f levels of La, so the transitions from or to them are unreliable.", "The lowest plasmon is taken as the first energy at which ε₁ rises through zero with an ε₂ under 2, or under 5 if that zero is sharp. The strongest peak of energy loss can lie far higher. Over 8 eV ε₁ often grazes zero, so the plasmon can be many eV wide, and another zero could have counted. Its energy hasn't been tested against measurement."], "values": {"unscreened_plasma_energy_of_free_electrons_eV": 4.13, "least_unscreened_plasma_energy_over_polarisations_eV": 3.66, "polarisation_of_plasmon_and_onset": "along a", "lowest_plasmon_eV": 12.38, "interband_onset_eV": null, "reflectance_percent": {"450 nm": 61, "550 nm": 56, "633 nm": 58, "650 nm": 58}, "permittivity_at_633_nm": {"ε1": 0.1, "ε2": 26}, "dip_in_reflectance": {"wavelength_nm": 540, "reflectance_percent": 56}, "interband_ε2": {"0.5 eV": 62, "0.75 eV": 36, "1 eV": 28, "1.25 eV": 27, "1.5 eV": 28, "2 eV": 26, "3 eV": 15, "5 eV": 7.3}, "colour_CIELAB": {"L*": 80, "a*": 2, "b*": -3, "C*": 3}, "sunlight_absorbed_by_an_opaque_piece_percent": 40, "daylight_through_a_10_nm_film_percent": 18, "width_of_hyperbolic_range_eV": 0.0, "absorption_of_a_small_sphere_in_water_um2_per_um3": {"400 to 700 nm": 12, "700 to 1350 nm": 4.8}, "mean_interband_ε2_from_800_to_2500_nm": 33}, "structure": {"cell": {"a": 4.166, "b": 5.278, "c": 9.131}, "sites": [["La", "1a", 0, 0, 0], ["Sc", "1g", 0, 0.5, 0.5], ["Zn", "1d", 0.5, 0, 0.5], ["Zn", "1f", 0.5, 0.5, 0], ["Zn", "2q", 0, 0, 0.3463], ["Zn", "2r", 0, 0.5, 0.1833], ["Zn", "4v", 0.5, 0.2538, 0.2581]], "relaxed_in": "r²SCAN", "starting_structure": "a calculated one from the Alexandria database"}, "ground_state": {"method": "r²SCAN", "program": "dft", "energy_above_hull_meV_per_atom": 38, "magnetic_order": "none"}, "notes_on_the_results": {"notes": ["The free electrons' plasma energy is 4.13 eV (4.8 along a, 3.8 along b and 3.7 along c). The plasmon is given for light polarised along a, where the crystal conducts best. That polarisation's ε₁ first rises through zero at 1.08 eV, but with an ε₂ of 28 that is too damped to count as a plasmon. The lowest zero that is sharp, or has little loss, is the plasmon at 12.38 eV.", "For light polarised along a, the ε₂ of the transitions between bands is already over 1 at 0.3 eV, the lowest energy that is looked at, so no onset is given. A clear window, in which it stays under 1 just above the plasmon, is looked for only where the plasmon lies under 5 eV.", "At 633 nm, by axis, ε is −2.4 + 25i along a, −0.06 + 27i along b and 2.7 + 27i along c. Depending on the polarisation, it reflects 59% along a, 59% along b and 57% along c, a contrast of 2 points.", "The absorption of a small sphere of it in water has no strong, clear peak between 0.5 and 5 eV, but rises to 53 μm² per μm³ by 5 eV. The sphere's plasmon needs ε₁ near −3.5 and a small ε₂.", "From 1.43 eV to 2.45 eV, ε₁ is negative for one polarisation and positive for another, and that is the widest of several such stretches. But to count as hyperbolic it has to be larger in size than ε₂ in both, and no such range is 0.05 eV wide. Within that stretch it comes nearest at 1.68 eV, where ε is −3.3 + 27i along a, 5.5 + 30i along b and 5.8 + 28i along c."]}, "run_times": {"this_property": ["r²SCAN single point with independent-particle optics (12 atoms, 288 k-points, 144-point k-mesh for the optics, 149 bands, k·p interpolation between the k-points): 2.4 min on 4 vCPUs (AMD EPYC)."]}}